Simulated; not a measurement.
{"formula": "TiCl4", "space_group": "P2_1/c", "property": "lattice thermal conductivity", "of": {"temperature_K": 300}, "method": {"name": "the phonons' Boltzmann equation with three-phonon, four-phonon and isotope scattering, and wave-like tunnelling between branches, on forces from r²SCAN+rVV10", "program": "The DFT code, phono3py 4.13 and FourPhonon 1.3, with our own scripts for the force constants", "known_error": "In our tests near 300 K, some in PBEsol, crystals that were too anharmonic for this method or had imaginary modes came out at 0.3 to 4 times the measured value."}, "notes": ["An element's sites are numbered in the order in which the structure lists them.", "Wavevectors q are in the reciprocal axes of the conventional cell.", "The remaining notes are on the crystal's structure and ground state.", "A real form can lie above another if it is made at high pressure or temperature. DFT can also misrank two forms, as r²SCAN puts rutile above anatase, and hcp Co above bcc.", "In a crystal of molecules, the gap in r²SCAN+rVV10 was typically 35 to 45% narrower than by G₀W₀ in our tests."], "caution": "Some of these results are doubtful; see the notes after them.", "structure": {"cell": {"a": 9.558, "b": 6.406, "c": 9.577, "beta": 102.05}, "sites": [["Ti", "4e", 0.25, 0.0786, 0.3698], ["Cl", "4e", 0.0676, 0.0767, 0.1911], ["Cl", "4e", 0.1916, 0.581, 0.0495], ["Cl", "4e", 0.311, 0.1009, 0.9274], ["Cl", "4e", 0.427, 0.5832, 0.8065]], "relaxed_in": "r²SCAN+rVV10", "starting_structure": "a measured one from the Crystallography Open Database"}, "values": {"conductivity_W_per_m_K": null}, "ground_state": {"method": "r²SCAN+rVV10", "program": "dft", "energy_above_hull_meV_per_atom": 12, "magnetic_order": "none"}, "notes_on_the_results": {"notes": ["The conductivity isn't settled, since at 300 K the calculated widths of its phonons are on average 17.9% of their frequencies, counting none as over 100%, and we trust this perturbation theory only up to 8%. Without four-phonon scattering, whose calculated rates are unsure once they are so high, the mean width would be 5.7%. The fitted force constants give no imaginary phonon.", "Much of the heat would pass by tunnelling between modes, which this method overestimates in a crystal of weakly bound layers, chains or molecules. The solution itself came to 0.25 W/(m K), as a mean over directions. That and the figures below may be far off, and count as no values. In our tests, crystals that were too anharmonic mostly came out at 0.4 to 0.9 times their measured conductivities, but CuI at 4 times. The force constants were fitted to the forces in 70 randomly displaced supercells, with Born charges found by perturbation theory with r²SCAN.", "By direction, the solution came to 0.26 W/(m K) along a, 0.23 along b and 0.26 along c, and its principal values are 0.23, 0.25 and 0.27. The lowest lies along b. The lowest isn't settled, since much of it is tunnelling between modes, which this method overestimates across weakly bound layers or chains. The middle principal value, 0.25, may be too high, since 71% of it is tunnelling between modes, which this method overestimates across weakly bound chains or molecules.", "The heat capacity is 1.30 MJ/(m³ K). In displacements as large as classical thermal motion's, the cubic forces are 19% of the harmonic ones. The strongest bonds set that figure, which says little of a loosely held atom. Over all the modes, most of which carry little heat, the phonons' widths are on average 17.9% of their frequencies, and would be 5.7% without four-phonon scattering. Four-phonon collisions make 39% of the scattering of those that carry the heat.", "Half of the heat is carried by phonons below 25 cm⁻¹, and nine tenths below 52, in a spectrum that reaches 515 and whose widest gap runs from 142 to 379. Half is carried by free paths of over 2.0 nm, in modes that hold 1.0% of the heat capacity. Half is carried by phonons that are faster than 1.4 km/s, and half by those that live longer than 1.4 ps. These medians follow whichever modes still carry the heat, so more scattering can raise them.", "By frequency, in steps of 20 cm⁻¹ from zero, the shares of the heat are 39, 43, 11, 2, 0, 0 and 1%, with 4% above 140. By branch, counted from the lowest at each wavevector, the first 6 carry 21, 26, 26, 5, 3 and 3%, and the other 54 together 16%.", "These are the 8 modes with the largest shares of the heat on this mesh of 441 wavevectors, each with its number of equivalent wavevectors, its frequency, speed and lifetime, and their joint share: branch 3 at q = (1/7, 0, 0), ×2, 13 cm⁻¹, 2.5 km/s, 5.1 ps, 2.4%; branch 3 at q = (0, 0, 1/7), ×2, 13 cm⁻¹, 2.5 km/s, 5.0 ps, 2.3%; branch 2 at q = (0, 0, 1/7), ×2, 9 cm⁻¹, 1.7 km/s, 9.2 ps, 2.0%; branch 3 at q = (0, 1/9, 1/7), ×4, 19 cm⁻¹, 2.4 km/s, 2.4 ps, 1.9%; branch 3 at q = (1/7, 1/9, 0), ×4, 18 cm⁻¹, 2.3 km/s, 2.5 ps, 1.9%; branch 2 at q = (0, 1/9, 0), ×2, 9 cm⁻¹, 1.6 km/s, 7.1 ps, 1.6%; branch 3 at q = (0, 1/9, 0), ×2, 13 cm⁻¹, 2.2 km/s, 3.5 ps, 1.5%; branch 3 at q = (1/7, 1/9, −1/7), ×4, 21 cm⁻¹, 2.3 km/s, 1.8 ps, 1.3%. The modes nearest Γ also stand for the longer waves that the mesh misses, so their shares, and those of the lowest frequencies, depend on the mesh. The four-phonon rates are sampled at random, so the lifetime and share of a mode that is scattered mostly that way can be far off.", "It would be 39% higher without four-phonon scattering, the same with one isotope of each element, and the same by relaxation times. Tunnelling between modes gives 70% of it, or 0.18 W/(m K), which is left out of the shares of the heat above. Our own correction for the longest sound waves, which phono3py's mesh samples poorly, gives 4% of the conductivity. In grains of 100 nm, whose walls scatter every phonon, it is 0.25 W/(m K), or 100% as much. That includes 0.18 W/(m K) of tunnelling, which was calculated again with the walls' scattering added to the modes' widths. Of the heat in those grains, tunnelling aside, half is carried below 25 cm⁻¹ and nine tenths below 52, and the lowest three branches carry 72%. Tunnelling isn't calculated again for the mean values without four-phonon scattering and with one isotope of each element, but is held at 0.18 W/(m K).", "By the fitted force constants, the lowest optical mode at Γ is 41 cm⁻¹, moving the atoms mostly along b, with 76% of its kinetic energy on Cl (36% on Cl2 and 24% on Cl3) and 24% on Ti; and the lowest mode of the waves that double the cell, at q = (1/2, 0, 0), is 22 cm⁻¹, moving the atoms mostly along b, with 77% of its kinetic energy on Cl (32% on Cl1 and 22% on Cl2) and 23% on Ti. Under 40 cm⁻¹ the fit can be off by tens of cm⁻¹, and can hide a weak instability. A mode can be low because its atoms are heavy, so these shares needn't show which atom is held most loosely.", "At 300 K its phonons are strongly damped. Heat then also shifts their frequencies, which is left out, and can change the value by a third or more.", "A separate calculation of its harmonic spectrum, by frozen waves, found no imaginary mode at its own wavevectors.", "The remaining notes are on the crystal's structure and ground state.", "The crystal lies 12 meV per atom above another structure of this formula, one built by analogy with a form of TiI₄, in space group C2/c."]}, "run_times": {"this_property": ["Drawing of randomly displaced supercells: 1 s on 4 vCPUs (AMD EPYC).", "r²SCAN+rVV10 single point, 74 runs: from 5 s (60 atoms, 2 k-points) to 46 s (100 atoms, 4 k-points) on 16 vCPUs, summing to 16 min.", "r²SCAN DFPT permittivity and Born charges with their ground state (20 atoms, 18 k-points, further k-points of its own for the field's response): 25 s on 16 vCPUs (Intel Xeon).", "phono3py and FourPhonon, phonon Boltzmann transport with three-phonon scattering and randomly sampled four-phonon processes, after a fit of force constants to given forces (20 atoms, 441 three-phonon q-points): 7.5 min on 16 vCPUs (AMD EPYC).", "Together these used 6.4 vCPU-hours."]}}